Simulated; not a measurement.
{"material": "amorphous SiO₂/largely crystalline HfO₂ with an oxide layer of 75% Tl and 25% La", "family": "dipole layers between amorphous silica and largely crystalline hafnia", "design": {"dopant": "Tl", "codopant": "La", "share": 25}, "added_cations_1e14_per_cm2": {"La": 1.81, "Tl": 5.44}, "method": "Learned potentials made this structure. NEP89 quenched the two films, and PET-MAD relaxed them, and then, with every mass set to 25 u, melted the middle of the stack at 5000 K, held it at 3200 K for 4.5 ps, cooled it to 1400 K in 9 ps and then to 100 K, and relaxed it. r²SCAN at 500 eV (PAW, Γ point, dipole correction) then relaxed it for up to 12 steps, towards 0.12 eV/Å. Atoms tagged 0 stayed where the potentials put them, and those tagged 2 moved as one body. The undoped stacks' and crystalline oxides' values were calculated beforehand in the DFT code, with the same PAW files. A threshold shift is the vacuum step of a blank, which is the same stack with a layer of HfO₂, less this stack's.", "check_against_measurements": "This method missed its check: for six elements, differences between mean shifts were 0.32 V off, where 0.25 was allowed and predicting no change gives 0.44. That supports a large change's direction, and not its size. The other quantities are unchecked. No measured shift was compared for Tl.", "limits": "There is no silicon channel, gate metal or fixed charge, and the layer was put at the interface by hand. The potentials have no explicit long-range electrostatics. PET-MAD's energies favour large dipoles more than r²SCAN's do, so it probably exaggerates differences between layers. The slab's free faces can set its gap. The melt's height is fixed by an assumed volume for each oxide, which the added thickness mostly repeats.", "note": "This is one small glass. Its step scatters from glass to glass by 0.6 to 1.2 V, depending on the layer, so only the mean of many is a prediction. A state's shares are as the DFT code divides it among the atoms, and another division would give other shares.", "zero_of_the_shifts": "The blank only adds HfO₂ to HfO₂, which should shift nothing, yet its vacuum step lies 0.26 ± 0.05 V from that of the stack with no layer, for an unknown cause. So the zero of these shifts is unsure by about that much, and those from the blank were mostly more negative than the measured ones.", "threshold_shift_of_all_cells_V": {"mean": -1.09, "standard_error": 0.087, "cells": 125, "mean_from_the_stack_with_no_layer": -0.82}, "r2SCAN": {"vacuum_step_hafnia_less_silica_eV": -0.141, "slab_gap_eV": 3.129, "highest_filled_state_shares": {"Si": 0.01, "O": 0.72, "Hf": 0.04, "Tl": 0.24, "La": 0.0}, "lowest_empty_state_shares": {"Si": 0.03, "O": 0.35, "Hf": 0.0, "Tl": 0.6, "La": 0.01}, "threshold_shift_V": -1.552, "largest_force_left_eV_per_angstrom": 0.133, "dopants": {"La": {"effective_coordination_number": 4.8, "oxygen_bond_angstrom": 2.362, "share_of_its_oxygens_on_Si": 0.1, "share_of_its_oxygens_on_Hf": 0.8}, "Tl": {"effective_coordination_number": 3.85, "oxygen_bond_angstrom": 2.659, "share_of_its_oxygens_on_Si": 0.78, "share_of_its_oxygens_on_Hf": 0.35}}, "Si_O_Si_bridges": 43, "oxygens_on_one_Si": 10, "O_O_bonds": 0}, "structure_from_the_learned_potentials": {"cell_angstrom": [10.5, 10.5, 29.0], "elements": "Si O O O O O Si O O O O O Si Si O Si O O O Si O O O Si O Si Si Si O O Si Si O Si Si Si O O O Si Si O Si O O Si O O O O O Si O Si O O O O Si O Si O Si O O O O O O O O O O O O O O O Hf Hf O O O O O Hf Hf Hf Hf O O O O O O O Hf O Hf Hf O Hf O Hf Hf O O O O O Hf O O O O O O Hf O O O Hf O O Hf Hf O Hf O O Hf O Hf Hf O Hf O O O O O O Hf Hf O Tl La O O O Tl Tl O Tl O Tl La Tl", "tags": "11011111001111111000010010000111011000100000100000101010101000101110011111122212122121211121221121222221222111211212211212111112221221221112221111111111111111", "positions_angstrom": [[10.228, 2.321, 11.733], [9.864, 5.162, 17.674], [5.498, 1.942, 7.721], [1.253, 5.912, 12.996], [8.654, 2.695, 12.161], [3.569, 7.835, 10.024], [2.487, 6.764, 9.391], [7.492, 5.137, 15.998], [8.62, 5.064, 6.621], [3.021, 6.167, 7.928], [3.845, 1.351, 12.604], [7.312, 4.674, 11.223], [4.957, 8.556, 10.548], [7.149, 3.346, 12.152], [2.524, 7.224, 14.934], [6.557, 5.194, 14.685], [5.424, 7.74, 11.863], [2.45, 4.68, 5.718], [6.457, 4.384, 7.95], [3.416, 8.642, 6.182], [3.221, 0.674, 7.361], [8.266, 5.935, 9.133], [1.993, 8.897, 6.978], [6.089, 3.212, 6.899], [7.915, 7.263, 11.456], [8.752, 9.887, 7.243], [2.376, 6.126, 6.413], [6.188, 8.374, 7.733], [5.011, 3.895, 5.895], [3.962, 1.723, 9.867], [0.856, 5.221, 11.591], [4.694, 1.256, 11.28], [9.232, 0.253, 5.944], [8.327, 5.864, 10.74], [6.862, 7.669, 12.671], [0.744, 7.982, 7.505], [3.233, 3.182, 7.714], [9.786, 8.64, 7.416], [1.11, 7.591, 9.04], [7.53, 5.58, 7.737], [8.826, 3.444, 6.522], [0.48, 1.343, 7.561], [0.002, 1.269, 6.002], [3.533, 9.895, 5.152], [2.012, 5.648, 10.485], [3.462, 3.5, 6.114], [7.404, 2.807, 6.051], [4.726, 8.61, 7.116], [8.807, 0.345, 8.563], [3.287, 2.171, 5.208], [6.93, 6.461, 13.736], [3.953, 1.818, 8.263], [0.067, 6.431, 15.365], [2.821, 0.724, 5.755], [0.738, 3.615, 11.821], [9.991, 2.781, 5.595], [6.109, 2.19, 11.532], [9.069, 2.975, 8.065], [1.096, 7.024, 14.199], [6.768, 6.92, 7.315], [9.789, 1.638, 8.622], [0.836, 6.633, 6.575], [0.497, 6.043, 16.888], [7.237, 9.408, 7.069], [4.987, 10.149, 10.934], [10.222, 1.878, 10.14], [9.885, 5.662, 11.109], [3.229, 7.18, 5.501], [1.272, 0.677, 5.241], [7.244, 9.078, 13.33], [6.677, 3.851, 13.656], [6.063, 8.47, 9.345], [3.516, 7.052, 18.113], [8.865, 5.32, 20.073], [9.248, 1.811, 20.192], [10.092, 5.316, 23.799], [2.035, 5.322, 23.838], [7.604, 3.574, 22.03], [2.527, 4.928, 18.77], [0.887, 0.066, 23.419], [6.131, 8.794, 20.01], [10.13, 3.566, 21.842], [2.037, 8.815, 23.838], [6.226, 5.446, 19.705], [4.837, 5.328, 23.78], [10.15, 10.45, 19.719], [3.468, 8.82, 22.304], [10.087, 3.666, 19.478], [4.118, 6.988, 16.082], [3.599, 8.762, 20.181], [4.839, 1.827, 23.782], [0.824, 7.409, 17.793], [10.129, 7.068, 21.842], [4.878, 7.072, 21.821], [1.15, 0.059, 18.387], [6.297, 10.381, 17.865], [8.72, 5.324, 22.326], [5.035, 5.426, 15.212], [8.72, 1.824, 22.326], [0.888, 7.068, 23.42], [7.606, 7.076, 22.03], [6.128, 0.076, 23.414], [4.837, 8.825, 23.778], [2.257, 8.825, 18.648], [0.889, 3.567, 23.421], [2.349, 0.068, 22.02], [4.877, 3.571, 21.825], [0.856, 8.691, 20.06], [8.711, 7.302, 18.179], [3.771, 5.419, 20.249], [6.13, 3.575, 23.413], [8.841, 10.35, 18.208], [4.92, 8.599, 15.592], [7.277, 5.325, 23.843], [0.955, 5.537, 19.863], [2.352, 3.571, 22.023], [10.093, 8.824, 23.798], [7.474, 8.841, 18.558], [0.43, 8.374, 13.645], [2.039, 1.817, 23.838], [1.891, 5.197, 16.851], [6.13, 7.075, 23.41], [7.088, 3.598, 18.374], [9.567, 2.571, 17.844], [5.008, 7.059, 19.668], [7.589, 5.558, 18.051], [6.35, 1.64, 19.692], [3.469, 1.82, 22.306], [7.28, 1.827, 23.848], [7.602, 0.077, 22.032], [5.426, 3.487, 19.713], [7.277, 8.827, 23.844], [3.468, 5.323, 22.306], [4.995, 0.079, 19.656], [2.349, 7.071, 22.019], [8.72, 8.826, 22.324], [8.845, 8.826, 20.209], [1.484, 3.222, 19.059], [4.109, 3.71, 18.234], [4.876, 0.074, 21.825], [10.097, 1.817, 23.794], [10.128, 0.064, 21.839], [10.14, 7.033, 19.677], [7.764, 1.663, 18.038], [6.202, 7.182, 17.866], [9.384, 3.11, 15.427], [5.621, 0.275, 15.52], [3.845, 1.626, 15.699], [3.708, 10.188, 18.079], [7.414, 1.62, 16.11], [0.72, 9.416, 11.452], [2.161, 0.242, 14.135], [0.193, 1.091, 12.614], [9.098, 9.029, 15.162], [3.821, 1.741, 20.097], [7.997, 10.393, 11.386], [2.695, 1.752, 17.686], [3.393, 3.478, 14.055]]}, "structure_after_r2SCAN": {"cell_angstrom": [10.5, 10.5, 29.0], "elements": "Si O O O O O Si O O O O O Si Si O Si O O O Si O O O Si O Si Si Si O O Si Si O Si Si Si O O O Si Si O Si O O Si O O O O O Si O Si O O O O Si O Si O Si O O O O O O O O O O O O O O O Hf Hf O O O O O Hf Hf Hf Hf O O O O O O O Hf O Hf Hf O Hf O Hf Hf O O O O O Hf O O O O O O Hf O O O Hf O O Hf Hf O Hf O O Hf O Hf Hf O Hf O O O O O O Hf Hf O Tl La O O O Tl Tl O Tl O Tl La Tl", "tags": "11011111001111111000010010000111011000100000100000101010101000101110011111122212122121211121221121222221222111211212211212111112221221221112221111111111111111", "positions_angstrom": [[10.349, 2.146, 11.692], [9.489, 4.198, 17.275], [5.498, 1.942, 7.721], [1.377, 5.819, 12.86], [8.745, 2.454, 12.026], [3.516, 7.795, 9.984], [2.455, 6.716, 9.372], [7.228, 4.428, 15.681], [8.62, 5.064, 6.621], [3.021, 6.167, 7.928], [4.158, 1.351, 12.574], [7.436, 4.436, 11.003], [4.921, 8.433, 10.512], [7.249, 3.075, 11.864], [2.314, 6.722, 15.162], [6.366, 4.689, 14.362], [5.34, 7.496, 11.758], [2.45, 4.68, 5.718], [6.457, 4.384, 7.95], [3.416, 8.642, 6.182], [3.221, 0.674, 7.361], [8.322, 5.942, 9.09], [1.993, 8.897, 6.978], [6.089, 3.212, 6.899], [7.872, 7.042, 11.464], [8.752, 9.887, 7.243], [2.376, 6.126, 6.413], [6.188, 8.374, 7.733], [5.011, 3.895, 5.895], [3.948, 1.626, 9.847], [0.909, 5.082, 11.515], [4.813, 1.147, 11.165], [9.232, 0.253, 5.944], [8.38, 5.719, 10.679], [6.73, 7.358, 12.624], [0.744, 7.982, 7.505], [3.233, 3.182, 7.714], [9.786, 8.64, 7.416], [1.088, 7.562, 9.036], [7.53, 5.58, 7.737], [8.826, 3.444, 6.522], [0.48, 1.343, 7.561], [0.002, 1.269, 6.002], [3.533, 9.895, 5.152], [2.016, 5.522, 10.377], [3.462, 3.5, 6.114], [7.404, 2.807, 6.051], [4.726, 8.61, 7.116], [8.807, 0.345, 8.563], [3.287, 2.171, 5.208], [6.799, 6.065, 13.59], [3.953, 1.818, 8.263], [-0.12, 5.615, 15.049], [2.821, 0.724, 5.755], [0.797, 3.489, 11.779], [9.991, 2.781, 5.595], [6.297, 1.934, 11.132], [9.069, 2.975, 8.065], [0.985, 6.582, 14.263], [6.768, 6.92, 7.315], [9.789, 1.638, 8.622], [0.836, 6.633, 6.575], [0.178, 5.055, 16.552], [7.237, 9.408, 7.069], [4.96, 10.009, 10.921], [10.34, 1.798, 10.091], [9.934, 5.55, 11.06], [3.229, 7.18, 5.501], [1.272, 0.677, 5.241], [7.05, 8.77, 13.313], [6.59, 3.456, 13.291], [6.061, 8.405, 9.339], [3.198, 6.037, 17.835], [8.563, 4.306, 19.715], [8.918, 0.797, 19.835], [9.781, 4.302, 23.437], [1.724, 4.308, 23.476], [7.292, 2.56, 21.668], [2.229, 3.914, 18.39], [0.576, -0.948, 23.057], [5.817, 7.815, 19.638], [9.818, 2.552, 21.48], [1.725, 7.801, 23.476], [5.921, 4.502, 19.321], [4.525, 4.314, 23.418], [9.852, 9.439, 19.377], [3.156, 7.806, 21.942], [9.822, 2.664, 19.181], [4.155, 6.357, 15.92], [3.285, 7.774, 19.831], [4.527, 0.813, 23.42], [0.488, 6.378, 17.508], [9.818, 6.054, 21.48], [4.566, 6.058, 21.46], [0.816, -0.981, 18.008], [6.003, 9.486, 17.523], [8.409, 4.31, 21.964], [4.805, 4.843, 14.791], [8.408, 0.81, 21.964], [0.576, 6.054, 23.059], [7.294, 6.062, 21.669], [5.817, -0.938, 23.052], [4.525, 7.811, 23.416], [1.94, 7.797, 18.29], [0.577, 2.553, 23.059], [2.038, -0.946, 21.658], [4.566, 2.557, 21.464], [0.556, 7.689, 19.721], [8.351, 6.326, 17.902], [3.493, 4.351, 19.881], [5.818, 2.561, 23.051], [8.539, 9.385, 17.872], [4.98, 7.842, 15.151], [6.965, 4.311, 23.481], [0.639, 4.507, 19.485], [2.04, 2.557, 21.662], [9.781, 7.81, 23.436], [7.151, 7.901, 18.199], [0.234, 7.965, 13.938], [1.727, 0.803, 23.476], [1.503, 4.124, 16.506], [5.818, 6.061, 23.049], [6.742, 2.634, 17.989], [9.28, 1.613, 17.538], [4.672, 6.079, 19.349], [7.297, 4.577, 17.723], [6.019, 0.696, 19.377], [3.157, 0.806, 21.944], [6.968, 0.813, 23.486], [7.29, -0.937, 21.67], [5.084, 2.531, 19.341], [6.965, 7.813, 23.482], [3.156, 4.309, 21.944], [4.67, -0.889, 19.297], [2.037, 6.057, 21.657], [8.408, 7.812, 21.963], [8.534, 7.851, 19.85], [1.197, 2.201, 18.719], [3.79, 2.68, 17.824], [4.565, -0.94, 21.463], [9.785, 0.803, 23.433], [9.816, -0.95, 21.477], [9.832, 6.032, 19.347], [7.471, 0.714, 17.765], [5.802, 6.266, 17.447], [9.139, 2.239, 15.185], [5.443, -0.468, 15.087], [3.311, 0.568, 15.228], [3.404, 9.143, 17.708], [7.196, 0.747, 15.807], [0.268, 8.862, 11.68], [2.525, -0.402, 13.256], [0.378, 0.945, 12.562], [8.738, 8.02, 15.268], [3.479, 0.725, 19.722], [7.95, 10.134, 11.386], [2.313, 0.697, 17.302], [2.885, 2.967, 14.11]]}, "run_times": ["melt and quench of 2 cells with the learned potential PET-MAD, 64 runs (158 atoms): 2,806 to 4,915 s each on 4 vCPUs (AMD EPYC, Intel Xeon).", "r²SCAN relaxation, 125 runs (158 atoms): 82 to 870 s each on 16 vCPUs (AMD EPYC, Intel Xeon).", "HSE06 single point, 4 runs (158 atoms): 416 to 994 s each on 16 vCPUs (AMD EPYC, Intel Xeon)."]}